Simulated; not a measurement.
{"formula": "In11Se16", "space_group": "P-4m2", "property": "electric field gradients and quadrupole couplings", "method": {"name": "r²SCAN+rVV10", "program": "dft", "known_error": "In our tests on 74 crystals, 83 quadrupole couplings of various elements lay typically 10% from the measured ones, and within 25% four times in five, though small ones can be far off."}, "notes": ["Spin–orbit coupling is left out, which can move the gradients at and beside In. In our tests it moved some heavy elements' by next to nothing, and Bi's in Bi₂Se₃ by over half."], "caution": "Some of these results are doubtful; see the notes after them.", "structure": {"cell": {"a": 8.071, "c": 11.164}, "sites": [["In", "1a", 0, 0, 0], ["In", "2g", 0, 0.5, 0.2564], ["In", "4j", 0.2739, 0, 0.3802], ["In", "4k", 0.2537, 0.5, 0.8621], ["Se", "4j", 0.2219, 0, 0.6233], ["Se", "4j", 0.2677, 0, 0.1293], ["Se", "4k", 0.245, 0.5, 0.624], ["Se", "4k", 0.2645, 0.5, 0.1146]], "relaxed_in": "r²SCAN+rVV10", "starting_structure": "a guess, made by putting other elements into another crystal's structure, and relaxing or resizing it with learned potentials"}, "values": {"sites": null}, "ground_state": {"method": "r²SCAN+rVV10", "program": "dft", "energy_above_hull_meV_per_atom": 11, "magnetic_order": "none"}, "notes_on_the_results": {"notes": ["The gradients are for atoms at rest. Vzz is the tensor's principal value of largest size, in 10²¹ V/m², and η its asymmetry. C_Q is the size of eQVzz/h, for ¹¹⁵In, which has spin 9/2 and Q = +772 mb (Stone, IAEA, INDC(NDS)-0833, 2021). A site's number counts its element's sites in the structure's order. None is given as a value, since a gradient at In didn't settle.", "The gradient at In1 didn't settle, since its Vzz of about +1.39 changes by 0.43 on a coarser mesh of k-points.", "At In2, Vzz = −4.22 at right angles to c and η = 0.33, so ¹¹⁵In has C_Q = 78.8 MHz and its highest NQR line at 13.0 MHz. A coarser mesh of k-points changes it by 8%.", "At In3, Vzz = +3.66 at 77° to its shortest bond (to Se) and η = 0.39, so ¹¹⁵In has C_Q = 68.4 MHz and its highest NQR line at 11.3 MHz.", "At In4, Vzz = −5.09 towards a neighbouring Se and η = 0.15, so ¹¹⁵In has C_Q = 95.0 MHz and its highest NQR line at 15.8 MHz.", "By Löwdin's projections, In2's p orbital along the axis of Vzz holds 0.52 electrons, and the two across it 0.49 each on average; In3's p orbital along the axis of Vzz holds 0.52 electrons, and the two across it 0.54 each on average; In4's p orbital along the axis of Vzz holds 0.55 electrons, and the two across it 0.52 each on average. These counts move charge from anions to cations, so they compare only between sites with like neighbours, and to about 0.03 electron. In our tests an imbalance of under 0.2 electron followed the gradient poorly.", "Vzz at other sites: Se1 +16.7, Se2 +17.7, Se3 −6.66, Se4 +14.2.", "At another element's site that isn't called unsure, a coarser mesh of k-points may change the gradient by up to a quarter, or by 0.04 × 10²¹ V/m² where it is small."]}, "run_times": {"this_property": ["r²SCAN+rVV10 single point with electric field gradients, 2 runs (27 atoms): 34 s (150 k-points) and 40 s (72 k-points) on 16 vCPUs (AMD EPYC).", "r²SCAN+rVV10 single point (27 atoms, 150 k-points): 61 s on 16 vCPUs (AMD EPYC).", "Together these used 36 vCPU-minutes."]}}